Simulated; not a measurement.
{"series": "C2H5* + O* → C2H4* + OH*, on the clean faces of conductors", "what_changes": "the face", "about": "These values are gathered from the members' own records, and the series may have further members that aren't given here. A pair of members is compared in the methods that have both. The methods disagree on it if two put it in opposite orders, each by more than any stated margin, and it's otherwise too close to tell if one is within that margin. Signs are counted likewise. A percentage is null where the mean size is within the margin. Agreement between methods doesn't show that they're right.", "quantities": [{"quantity": "the reaction's energy, in eV", "methods_and_checks": ["Plane-wave PAW DFT. rev-vdW-DF2 made the structures and vibrations, from starts that learned potentials proposed, and r²SCAN+rVV10, optB88-vdW and RPBE are single points on those structures. optB88-vdW is close kin to rev-vdW-DF2, so their agreement shows little, and RPBE has no dispersion, so it binds large fragments too weakly. A star marks what is adsorbed. Each fragment is alone in its cell on a clean face, where a film that grows is crowded and rough. Energies are electronic, with no zero-point energy unless they say so. Against 9 binding energies of H, O and small molecules on Ru, Rh and Ir, derived from measurements, the mean absolute error was 0.33 eV (29% of the mean size) in rev-vdW-DF2, 0.49 (43%) in r²SCAN+rVV10, 0.33 (29%) in optB88-vdW and 0.29 (25%) in RPBE. In rev-vdW-DF2, all of them were too strong. RPBE's error is mostly that of NH₃ and two alkanes, which it binds too weakly or not at all. In rev-vdW-DF2, 7 differences between them of over 0.2 eV (0.61 on average) were 25% off, and 100% had the right sign. So rev-vdW-DF2 missed our pass mark (0.2 eV and 25%, with differences under 50% off and 85% right in sign). Trends between faces are barely tested. No measured case had a halogen, a precursor or a large ligand, or was on Mo or a compound."], "members": [{"member": "Co(0001)", "rev-vdW-DF2": -0.04, "r²SCAN+rVV10": -0.15, "optB88-vdW": -0.03, "RPBE": 0.0}, {"member": "Cu(111)", "rev-vdW-DF2": -0.46, "r²SCAN+rVV10": -0.47, "optB88-vdW": -0.46, "RPBE": -0.38}, {"member": "Ir(100)", "rev-vdW-DF2": -0.62, "r²SCAN+rVV10": -0.71, "optB88-vdW": -0.55, "RPBE": -0.48}, {"member": "Ir(111)", "rev-vdW-DF2": -0.06, "r²SCAN+rVV10": -0.09, "optB88-vdW": 0.0, "RPBE": 0.07}, {"member": "Ir(211)", "rev-vdW-DF2": -0.42, "r²SCAN+rVV10": -0.45, "optB88-vdW": -0.41, "RPBE": -0.31}, {"member": "Mo(110)", "rev-vdW-DF2": 0.57, "r²SCAN+rVV10": 0.56, "optB88-vdW": 0.61, "RPBE": 0.68}, {"member": "Mo(111)", "rev-vdW-DF2": 0.24, "r²SCAN+rVV10": 0.23, "optB88-vdW": 0.27, "RPBE": 0.1}, {"member": "Mo(321)", "rev-vdW-DF2": 0.36, "r²SCAN+rVV10": 0.36, "optB88-vdW": 0.51, "RPBE": 0.68}, {"member": "Ni(111)", "rev-vdW-DF2": -0.13, "r²SCAN+rVV10": -0.29, "optB88-vdW": -0.12, "RPBE": 0.01}, {"member": "Pt(111)", "rev-vdW-DF2": -0.26, "r²SCAN+rVV10": -0.26, "optB88-vdW": -0.21, "RPBE": -0.16}, {"member": "Rh(100)", "rev-vdW-DF2": -0.46, "r²SCAN+rVV10": -0.45, "optB88-vdW": -0.47, "RPBE": -0.48}, {"member": "Rh(111)", "rev-vdW-DF2": -0.08, "r²SCAN+rVV10": -0.17, "optB88-vdW": -0.02, "RPBE": 0.09}, {"member": "Rh(211)", "rev-vdW-DF2": -0.54, "r²SCAN+rVV10": -0.63, "optB88-vdW": -0.51, "RPBE": -0.43}, {"member": "Ru(0001)", "rev-vdW-DF2": 0.27, "r²SCAN+rVV10": 0.26, "optB88-vdW": 0.35, "RPBE": 0.45}, {"member": "Ru(10-11)", "rev-vdW-DF2": 0.11, "r²SCAN+rVV10": 0.04, "optB88-vdW": 0.14, "RPBE": 0.29}, {"member": "Ru(10-15)", "rev-vdW-DF2": -0.14, "r²SCAN+rVV10": -0.14, "optB88-vdW": -0.16, "RPBE": -0.15}, {"member": "W(110)", "rev-vdW-DF2": 0.64, "r²SCAN+rVV10": 0.62, "optB88-vdW": 0.68, "RPBE": 0.74}], "agreement": {"margin": 0.05, "all methods but RPBE": {"on_each_member's_sign": {"agree": 13, "disagree": 0, "too_close_to_tell": 4}, "on_each_pair's_order": {"agree": 119, "disagree": 0, "too_close_to_tell": 17}}, "all methods": {"on_each_member's_sign": {"agree": 12, "disagree": 2, "too_close_to_tell": 3}, "on_each_pair's_order": {"agree": 113, "disagree": 2, "too_close_to_tell": 21}}, "r²SCAN+rVV10 against rev-vdW-DF2": {"on_each_member's_sign": {"agree": 15, "disagree": 0, "too_close_to_tell": 2}, "on_each_pair's_order": {"agree": 123, "disagree": 0, "too_close_to_tell": 13}, "mean_difference": -0.0424, "mean_absolute_difference_as_percent_of_the_mean_size": 13.7, "mean_absolute_difference_in_changes_between_members_as_percent_of_their_mean_size": 12.1}, "optB88-vdW against rev-vdW-DF2": {"on_each_member's_sign": {"agree": 14, "disagree": 0, "too_close_to_tell": 3}, "on_each_pair's_order": {"agree": 123, "disagree": 0, "too_close_to_tell": 13}, "mean_difference": 0.0376, "mean_absolute_difference_as_percent_of_the_mean_size": 13.0, "mean_absolute_difference_in_changes_between_members_as_percent_of_their_mean_size": 9.9}, "RPBE against rev-vdW-DF2": {"on_each_member's_sign": {"agree": 13, "disagree": 2, "too_close_to_tell": 2}, "on_each_pair's_order": {"agree": 117, "disagree": 1, "too_close_to_tell": 18}, "mean_difference": 0.102, "mean_absolute_difference_as_percent_of_the_mean_size": 38.5, "mean_absolute_difference_in_changes_between_members_as_percent_of_their_mean_size": 23.9}}}, {"quantity": "the barrier, as the rise from the reactants to the highest of them, the top and the products, in eV", "methods_and_checks": ["Plane-wave PAW DFT. rev-vdW-DF2 made the structures and vibrations, from starts that learned potentials proposed, and r²SCAN+rVV10, optB88-vdW and RPBE are single points on those structures. optB88-vdW is close kin to rev-vdW-DF2, so their agreement shows little, and RPBE has no dispersion, so it binds large fragments too weakly. A star marks what is adsorbed. Each fragment is alone in its cell on a clean face, where a film that grows is crowded and rough. Energies are electronic, with no zero-point energy unless they say so. Against 15 barriers of small molecules on Ru, Rh, Ir and NiAl, derived from measurements (three are those of functionals that match molecular beams, one of them RPBE), the mean absolute error was 0.41 eV (46% of the mean size) in rev-vdW-DF2, 0.50 (55%) in r²SCAN+rVV10, 0.35 (39%) in optB88-vdW and 0.16 (18%) in RPBE. On average rev-vdW-DF2 put the 7 from the gas 0.56 eV (77%) too low, the 5 splittings on the surface 0.29 eV (31%) too low and the 3 recombinations 0.28 eV (22%) too high. In rev-vdW-DF2, 29 differences between them of over 0.2 eV (0.87 on average) were 58% off, and 86% had the right sign. So rev-vdW-DF2 missed our pass mark (0.2 eV and 25%, with differences under 50% off and 85% right in sign). RPBE met it. Trends between faces are barely tested. No measured case had a halogen, a precursor or a large ligand, or was on Mo or a silicide."], "members": [{"member": "Co(0001)", "rev-vdW-DF2": 0.93, "r²SCAN+rVV10": 0.93, "optB88-vdW": 1.0, "RPBE": 1.04}, {"member": "Cu(111)", "rev-vdW-DF2": 0.58, "r²SCAN+rVV10": 0.77, "optB88-vdW": 0.58, "RPBE": 0.55}, {"member": "Ir(100)", "rev-vdW-DF2": 0.7, "r²SCAN+rVV10": 0.7, "optB88-vdW": 0.82, "RPBE": 0.94}, {"member": "Ir(111)", "rev-vdW-DF2": 1.17, "r²SCAN+rVV10": 1.21, "optB88-vdW": 1.29, "RPBE": 1.38}, {"member": "Ir(211)", "rev-vdW-DF2": 1.43, "r²SCAN+rVV10": 1.5, "optB88-vdW": 1.51, "RPBE": 1.47}, {"member": "Mo(110)", "rev-vdW-DF2": 1.26, "r²SCAN+rVV10": 1.32, "optB88-vdW": 1.31, "RPBE": 1.32}, {"member": "Mo(111)", "rev-vdW-DF2": 0.96, "r²SCAN+rVV10": 1.05, "optB88-vdW": 1.01, "RPBE": 0.81}, {"member": "Mo(321)", "rev-vdW-DF2": 1.37, "r²SCAN+rVV10": 1.5, "optB88-vdW": 1.42, "RPBE": 1.58}, {"member": "Ni(111)", "rev-vdW-DF2": 0.94, "r²SCAN+rVV10": 0.93, "optB88-vdW": 1.03, "RPBE": 1.12}, {"member": "Pt(111)", "rev-vdW-DF2": 1.19, "r²SCAN+rVV10": 1.24, "optB88-vdW": 1.29, "RPBE": 1.38}, {"member": "Rh(100)", "rev-vdW-DF2": 0.7, "r²SCAN+rVV10": 0.75, "optB88-vdW": 0.76, "RPBE": 0.78}, {"member": "Rh(111)", "rev-vdW-DF2": 1.05, "r²SCAN+rVV10": 1.05, "optB88-vdW": 1.19, "RPBE": 1.26}, {"member": "Rh(211)", "rev-vdW-DF2": 1.13, "r²SCAN+rVV10": 1.13, "optB88-vdW": 1.23, "RPBE": 1.35}, {"member": "Ru(0001)", "rev-vdW-DF2": 1.2, "r²SCAN+rVV10": 1.31, "optB88-vdW": 1.27, "RPBE": 1.31}, {"member": "Ru(10-11)", "rev-vdW-DF2": 1.17, "r²SCAN+rVV10": 1.19, "optB88-vdW": 1.25, "RPBE": 1.37}, {"member": "Ru(10-15)", "rev-vdW-DF2": 1.36, "r²SCAN+rVV10": 1.47, "optB88-vdW": 1.37, "RPBE": 1.3}, {"member": "W(110)", "rev-vdW-DF2": 1.29, "r²SCAN+rVV10": 1.35, "optB88-vdW": 1.35, "RPBE": 1.37}], "agreement": {"margin": 0.05, "all methods but RPBE": {"on_each_member's_sign": {"agree": 17, "disagree": 0}, "on_each_pair's_order": {"agree": 110, "disagree": 1, "too_close_to_tell": 25}}, "all methods": {"on_each_member's_sign": {"agree": 17, "disagree": 0}, "on_each_pair's_order": {"agree": 93, "disagree": 14, "too_close_to_tell": 29}}, "r²SCAN+rVV10 against rev-vdW-DF2": {"on_each_member's_sign": {"agree": 17, "disagree": 0}, "on_each_pair's_order": {"agree": 115, "disagree": 1, "too_close_to_tell": 20}, "mean_difference": 0.0571, "mean_absolute_difference_as_percent_of_the_mean_size": 5.4, "mean_absolute_difference_in_changes_between_members_as_percent_of_their_mean_size": 21.9}, "optB88-vdW against rev-vdW-DF2": {"on_each_member's_sign": {"agree": 17, "disagree": 0}, "on_each_pair's_order": {"agree": 116, "disagree": 0, "too_close_to_tell": 20}, "mean_difference": 0.0735, "mean_absolute_difference_as_percent_of_the_mean_size": 6.8, "mean_absolute_difference_in_changes_between_members_as_percent_of_their_mean_size": 14.8}, "RPBE against rev-vdW-DF2": {"on_each_member's_sign": {"agree": 17, "disagree": 0}, "on_each_pair's_order": {"agree": 99, "disagree": 8, "too_close_to_tell": 29}, "mean_difference": 0.112, "mean_absolute_difference_as_percent_of_the_mean_size": 12.9, "mean_absolute_difference_in_changes_between_members_as_percent_of_their_mean_size": 44.0}}}]}